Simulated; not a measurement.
{"formula": "Sc4MgPdGa2", "space_group": "R-3m", "property": "relaxed structure and formation energy", "method": {"name": "r²SCAN", "program": "dft", "known_error": "On alloys and other crystals with few anions or none in our tests, it missed measured formation enthalpies by 0.05 eV per atom and volumes by 1.5% on average. Its competing phases and elements may have used any of our builds. Put on one zero, their energies agreed within 0.13 meV per atom in nine of ten, but about one magnetic run in fifty ended in another state."}, "notes": ["A learned potential took the relaxation's first steps, and DFT finished it. No distortion of lower symmetry was looked for, except any that an order of spins or orbitals brings, so the crystal may be unstable against one.", "The hull is built from a list of measured and predicted phases of these elements, in the same method. Most of those were relaxed by a learned potential and then loosely by DFT, which in a few left the potential's cell as it was.", "In our tests the cohesive energies of 22 transition metals missed by 0.4 eV per atom on average, and a compound carries its elements' errors in proportion.", "The states at the Fermi level are averaged over about 0.1 eV.", "A label such as Sc1 counts that element's sites, in the structure's order.", "The formation energy is relative to hcp Sc (ferromagnetic in r²SCAN, unlike the real metal; the moments lower that metal by about 40 meV per Sc atom), hcp Mg, fcc Pd (ferromagnetic in r²SCAN, unlike the real metal; the moments lower that metal by about 10 meV per Pd atom) and α-Ga.", "Our list of phases has no other structure of this formula, so none was compared."], "values": {"formation_energy_eV_per_atom": -0.601, "energy_above_hull_meV_per_atom": 33, "cohesive_energy_eV_per_atom": 4.05, "band_gap_eV": 0.0, "states_at_fermi_level_per_eV_per_atom": 0.42, "unenhanced_sommerfeld_coefficient_mJ_per_K2_per_mol_of_atoms": 0.98, "density_g_per_cm3": 4.84, "volume_Å3_per_atom": 19.32, "magnetic_order": "none", "dimensions_of_bonding": 3, "is_polar": false, "nearest_neighbours_Å": {"Sc–Pd": 2.73, "Sc–Ga": 2.83, "Sc–Mg": 3.0}, "neighbours": {"Sc1": "3 Pd at 2.88 Å, 4 Ga (1 at 2.96 and 3 at 3.05 Å), 1 Mg at 3.07 Å and 6 Sc (3 at 3.22 and 3 at 3.35 Å)", "Sc2": "1 Pd at 2.73 Å, 4 Ga (3 at 2.83 and 1 at 2.94 Å), 3 Mg at 3.00 Å and 6 Sc (3 at 3.35 and 3 at 3.62 Å)", "Mg": "8 Sc (6 at 3.00 and 2 at 3.07 Å) and 6 Ga at 3.28 Å", "Pd": "8 Sc (2 at 2.73 and 6 at 2.88 Å) [cube]", "Ga": "8 Sc at 2.83 to 3.05 Å and 3 Mg at 3.28 Å"}, "shortest_distances_of_other_pairs_Å": {"Pd–Ga": 3.49}, "lowest_mixture_of_other_formulas": [{"formula": "Sc3Ga2", "space_group": "I4/mcm", "share_of_atoms": 0.625, "formation_energy_eV_per_atom": -0.643, "structure_is_from": "the Materials Project"}, {"formula": "Sc2MgPd2", "space_group": "P4/mbm", "share_of_atoms": 0.268, "formation_energy_eV_per_atom": -0.738, "structure_is_from": "OQMD"}, {"formula": "ScMg4Pd", "space_group": "Cmmm", "share_of_atoms": 0.107, "formation_energy_eV_per_atom": -0.326, "structure_is_by_analogy": true}], "energy_above_that_mixture_meV_per_atom": 33}, "structure": {"cell": {"a": 4.782, "c": 23.412}, "sites": [["Sc", "6c", 0, 0, 0.1311], ["Sc", "6c", 0, 0, 0.3833], ["Mg", "3a", 0, 0, 0], ["Pd", "3b", 0, 0, 0.5], ["Ga", "6c", 0, 0, 0.2576]], "relaxed_in": "r²SCAN", "before_relaxation": {"source": "a calculated one from the Alexandria database", "space_group": "R-3m", "cell": {"a": 4.797, "c": 23.518}, "sites": [["Sc", "6c", 0, 0, 0.1304], ["Sc", "6c", 0, 0, 0.3825], ["Mg", "3a", 0, 0, 0], ["Pd", "3b", 0, 0, 0.5], ["Ga", "6c", 0, 0, 0.257]]}}, "notes_on_the_results": {"notes": ["No lower state came from starting with parallel spins."]}, "run_times": {"relaxation_and_ground_state": ["The learned potential PET-MAD, first guess at the structure, which DFT may not use (8 atoms): 11 s on 4 vCPUs (AMD EPYC).", "r²SCAN single point, 5 runs (8 atoms): from 8 s (242 k-points, light settings) to 16 s (784 k-points) on 4 vCPUs (AMD EPYC), summing to 58 s.", "r²SCAN relaxation (8 atoms, 256 k-points, 5 steps): 14 s on 4 vCPUs (AMD EPYC).", "r²SCAN single point with band energies (8 atoms, 256 k-points, bands at 154 k-points): 16 s on 4 vCPUs (AMD EPYC).", "Together these used 6.6 vCPU-minutes."]}}